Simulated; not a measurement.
{"formula": "LaTiSi2O7", "space_group": "C2", "property": "band gap", "method": {"name": "HSE06, without phonons or spin–orbit coupling", "program": "dft", "known_error": "In our tests on seven magnetic oxides of Ti or V, HSE06's gap was 0.9 to 2.2 eV wider than the measured one."}, "notes": ["The least direct gap is taken within one spin.", "HSE06's band edges were sought on its k-mesh, at points where the ground state's bands lie at or near their edges, and where its own levels pointed to a narrower gap. So a place that symmetry doesn't fix is usually taken from those bands, and is only rough.", "Excitations within a partly filled d shell can absorb light far below this gap.", "Coordinates of k are in the reciprocal axes of the conventional cell.", "The remaining notes are on the crystal's structure and ground state.", "r²SCAN+U can choose the wrong magnetic order, or give one to a crystal that really has none.", "A U can give moments to a compound with one d electron that really has none, as it does the metal SrVO₃, and VO₂, whose ions really pair."], "caution": "The crystal's structure or ground state is in some doubt; see the notes after the results.", "structure": {"cell": {"a": 6.865, "b": 8.676, "c": 4.66, "beta": 98.86}, "sites": [["La", "2a", 0, 0, 0], ["Ti", "2a", 0, 0.6053, 0], ["Si", "4c", 0.216, 0.2818, 0.422], ["O", "2b", 0, 0.2181, 0.5], ["O", "4c", 0.132, 0.7882, 0.2785], ["O", "4c", 0.1925, 0.4411, 0.2395], ["O", "4c", 0.2205, 0.6421, 0.7819]], "relaxed_in": "r²SCAN+U (U = 1.4 eV on Ti)", "starting_structure": "a calculated one from the Alexandria database"}, "values": {"band_gap_eV": 3.24, "gap_type": "indirect", "valence_top_at": "zone-boundary point k = (0, 1, 0.5)", "conduction_bottom_at": "zone-boundary point k = (0, 1, 0)", "least_direct_gap_eV": 3.31, "least_direct_gap_at": "near k = (0.24, 0.51, 0.23)", "sizes_of_the_largest_moments_within_atomic_spheres_μB": {"Ti": 0.71}}, "ground_state": {"method": "r²SCAN+U", "program": "dft", "energy_above_hull_meV_per_atom": 28, "band_gap_eV": 2.12, "magnetic_order": "ferromagnetic", "kind_of_order_is_decided_in_this_method": false}, "notes_on_the_results": {"notes": ["Both edges belong to the majority spin.", "The remaining notes are on the crystal's structure and ground state.", "The magnetic order is undecided, since the lowest states are too close to rank with confidence."]}, "run_times": {"this_property": ["HSE06 single point with band energies (11 atoms, 54 k-points, bands at 6 k-points, spin-polarised): 32 s on 16 vCPUs (AMD EPYC)."]}}